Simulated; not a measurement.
{"formula": "La2Cu4Zn3Al", "space_group": "P-4m2", "property": "plasma frequency and Fermi velocity", "method": {"name": "r²SCAN", "program": "The DFT code and BoltzTraP2 26.3.1", "known_error": "In our tests on 28 metals, its plasma frequencies missed the measured ones by 13% in the median and were mostly too high, most of all in the magnets Fe and FeSn, at 1.7 and 2.6 times the measured."}, "notes": ["BoltzTraP2 interpolated the bands from 720 irreducible k-points. The sums over the Fermi surface are at 300 K, without spin–orbit coupling. The plasma frequency is Drude's, unscreened. All electrons are taken to have one mean free path λ, which isn't calculated. Correlations that make electrons heavier are left out."], "structure": {"cell": {"a": 4.367, "c": 9.57}, "sites": [["La", "2g", 0, 0.5, 0.2416], ["Cu", "1a", 0, 0, 0], ["Cu", "1b", 0.5, 0.5, 0], ["Cu", "2g", 0, 0.5, 0.627], ["Zn", "1c", 0.5, 0.5, 0.5], ["Zn", "2g", 0, 0.5, 0.8819], ["Al", "1d", 0, 0, 0.5]], "relaxed_in": "r²SCAN", "starting_structure": "a calculated one from the Alexandria database"}, "values": {"plasma_frequency_eV": 3.75, "rms_fermi_velocity_1e5_m_per_s": 4.01, "resistivity_times_mean_free_path_1e-16_ohm_m2": 15.3, "lowest_plasma_frequency_eV": 3.0, "highest_plasma_frequency_eV": 4.07, "resistivity_times_mean_free_path_along_best_axis_1e-16_ohm_m2": 12.7, "resistivity_times_mean_free_path_along_worst_axis_1e-16_ohm_m2": 26.3}, "ground_state": {"method": "r²SCAN", "program": "dft", "energy_above_hull_meV_per_atom": 53, "magnetic_order": "none"}, "notes_on_the_results": {"notes": ["The plasma frequency is 4.07 eV in the ab plane and 3.00 along c, with a root mean square of 3.75. On their own k-mesh, these sums have 0.61 states per eV and atom at the Fermi level.", "The resistivity times λ is 12.7 × 10⁻¹⁶ Ω m² in the ab plane and 26.3 along c, with a harmonic mean of 15.3."]}, "run_times": {"this_property": ["r²SCAN single point with band energies (10 atoms, 256 k-points, bands at 50 k-points): 33 s on 4 vCPUs (AMD EPYC).", "r²SCAN single point with band energies, 6 runs (10 atoms, 256 k-points): from 14 s (bands at 126 k-points) to 35 s (bands at 720 k-points) on 16 vCPUs (AMD EPYC), summing to 2.4 min.", "BoltzTraP2, band interpolation and Boltzmann transport, 4 runs (10 atoms, 8 bands): from 4 s (288 irreducible k-points) to 7 s (720 irreducible k-points) on 4 vCPUs (AMD EPYC), summing to 22 s.", "Together these used 42 vCPU-minutes."]}}